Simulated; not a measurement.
{"formula": "ScTiCu4ZnGa", "space_group": "P4/mmm", "property": "orbital make-up of the electronic states", "method": {"name": "r²SCAN, with Löwdin's projections of the states", "program": "our DFT code", "known_error": "In our tests on 61 crystals, our DFT code and VASP agreed within 0.05 eV on a centre and 1 point on a share nine times in ten, but another choice of orbitals often changes a share by 10 to 60% of itself, and typically moves a centre by 0.1 eV, or by 0.3 for an early metal's d and 0.7 for a metal's p."}, "notes": ["Our DFT code projects the states on free atoms' orbitals, made orthogonal by Löwdin's method, and our own script averages over energy, so counts and shares are approximate.", "A shell's centre is the mean energy of the middle 80% of its filled states, over all its element's atoms, and its marks are the means around their 10% and 90% points. Its count includes its share of the bonds, so a formally empty shell has one too.", "In our tests against measurement (in arXiv:1505.05245 and arXiv:2007.11150), r²SCAN put the d states of Zn and Cd 1.6 to 3.2 eV too high.", "Energies are from the Fermi level, and states are counted down to −12 eV, or −17 for Sc 3d, Ti 3d, Zn 3d, Ga 4s and Ga 4p. A shell may have gaps between its marks, so its centre is a mean and needn't be a level. Weight in a distant band can pull a mark far out, and the centre too.", "Densities of states are of both spins, and are converged to about 5%, except beside narrow peaks and in dips. Those at the Fermi level are averaged over about 0.1 eV, so beside a steep edge they take in its tail.", "The rest of the states lies in shells that aren't named, such as most elements' outer s, or in no orbital, as between the atoms. Most metals' empty p shells aren't projected on, so their neighbours' counts and shares take in part of that weight.", "The d shell of Sc is wide enough to take in part of the neighbours' states, so its weight in the filled states and at the Fermi level can be too high."], "values": {"filled_shells": {"Sc 3d": {"electrons_per_atom": 2.2, "centre_eV": -2.22, "lower_mark_eV": -5.5, "upper_mark_eV": -0.3}, "Ti 3d": {"electrons_per_atom": 3.1, "centre_eV": -2.01, "lower_mark_eV": -5.0, "upper_mark_eV": -0.3}, "Cu 3d": {"electrons_per_atom": 9.7, "centre_eV": -3.51, "lower_mark_eV": -4.4, "upper_mark_eV": -2.6}, "Zn 3d": {"electrons_per_atom": 9.9, "centre_eV": -7.23, "lower_mark_eV": -7.3, "upper_mark_eV": -7.0}, "Ga 4s": {"electrons_per_atom": 1.3, "centre_eV": -7.39, "lower_mark_eV": -9.3, "upper_mark_eV": -2.2}, "Ga 4p": {"electrons_per_atom": 3.0, "centre_eV": -3.47, "lower_mark_eV": -6.3, "upper_mark_eV": -0.8}}, "states_at_the_fermi_level_per_eV_per_atom": 0.34, "mean_states_per_eV_per_atom_in_ranges_from_the_fermi_level": {"−1.5 to 0 eV": 0.5, "−0.3 to 0 eV": 0.41, "0 to 0.3 eV": 0.3, "0 to 1.5 eV": 0.47}, "shares_at_the_fermi_level_percent": {"Ti 3d": 31, "Sc 3d": 29, "Cu 3d": 13, "Ga 4p": 7, "Zn 3d": 1, "the rest": 20}, "states_at_the_fermi_level_per_eV_per_atom_of_its_element": {"Sc 3d": 0.79, "Ti 3d": 0.86, "Cu 3d": 0.087, "Zn 3d": 0.015, "Ga 4s": 0.01, "Ga 4p": 0.18}}, "structure": {"cell": {"a": 4.241, "c": 6.12}, "sites": [["Sc", "1a", 0, 0, 0], ["Ti", "1d", 0.5, 0.5, 0.5], ["Cu", "4i", 0, 0.5, 0.263], ["Zn", "1c", 0.5, 0.5, 0], ["Ga", "1b", 0, 0, 0.5]], "relaxed_in": "r²SCAN", "starting_structure": "a calculated one from the Open Quantum Materials Database"}, "ground_state": {"method": "r²SCAN", "program": "our DFT code", "energy_above_hull_meV_per_atom": 22, "magnetic_order": "none"}, "notes_on_the_results": {"notes": ["Within 1.5 eV of the Fermi level the density of states, per eV and atom and averaged over about 0.1 eV, is highest (0.95) at +1.30 eV. Within 1.5 eV of the Fermi level it is lowest (0.28) at +0.35 eV."]}, "run_times": {"this_property": ["Our DFT code, r²SCAN single point with density of states (8 atoms, 486 k-points, 2,816-point k-mesh for the density of states): 16 s on 16 vCPUs (AMD EPYC)."]}}